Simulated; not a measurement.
{"formula": "BaSe", "space_group": "Fm-3m", "property": "point defect", "of": {"defect": "As on Se's site"}, "method": {"name": "DD-RSH-CAM supercell at one k-point, with the atoms held where r²SCAN+rVV10 left them after a search in PBEsol, and corrected for its size", "program": "VASP 6.6.1, with our DFT code for the band gap and the permittivities, and pydefect 0.10.1 for the correction", "known_error": "Four deep acceptors' levels were 0.4 to 1.2 eV deeper than measured."}, "notes": ["Charges from +3 to −1 were calculated, in a supercell of 54 atoms whose images lie 14.0 Å apart. There, at one mean-value k-point, away from Γ, VASP relaxed 19 defect structures with PBEsol, and then, with r²SCAN+rVV10, the best at each charge that the defect held. A relaxation stops, often at its first step in the second functional, once it is predicted to gain under 4 meV more in the first or 8 meV in the second, and that gain is counted. One that runs out of steps may have up to 50 meV left. The size correction (after Kumagai and Oba) uses a static permittivity of 11.9.", "The remaining notes are on the crystal's structure and ground state.", "The gap in r²SCAN+rVV10 is typically 20 to 30% too narrow, by our tests."], "caution": "Some of these results are doubtful; see the notes after them.", "values": {"host_band_gap_eV": 3.43, "stable_charges": [3, 1, 0, -1], "transition_levels": [{"charges": "+3/+1", "above_valence_band_eV": 0.86, "below_conduction_band_eV": 2.58}, {"charges": "+1/0", "above_valence_band_eV": 0.99, "below_conduction_band_eV": 2.45}, {"charges": "0/-1", "above_valence_band_eV": 1.86, "below_conduction_band_eV": 1.58}]}, "structure": {"cell": {"a": 6.609}, "sites": [["Ba", "4a", 0, 0, 0], ["Se", "4b", 0.5, 0.5, 0.5]], "relaxed_in": "r²SCAN+rVV10", "starting_structure": "a measured one from the Crystallography Open Database"}, "ground_state": {"method": "r²SCAN+rVV10", "program": "our DFT code", "energy_above_hull_meV_per_atom": 0, "magnetic_order": "none"}, "notes_on_the_results": {"notes": ["VASP then ran DD-RSH-CAM on five of the defect's structures and on the perfect cell, with the atoms held. Those are the states that were stable in r²SCAN or might become so, and the hybrid hasn't tested any other charge. The valence-band top is the perfect cell's highest level, moved by r²SCAN's step from its k-point to the true top, and the gap of 3.4 eV is DD-RSH-CAM's by our DFT code. DD-RSH-CAM's share of exact exchange falls from 100% at short range to 21% at long range, which is the inverse of the crystal's electronic permittivity, and is half way between at 0.4 Å.", "As the Fermi level rises through the gap, the defect's charge goes from +3 to +1, then 0, then −1. (+3/+1) lies 0.86 eV above the valence-band top and 2.58 eV below the conduction-band bottom. It takes more than one electron at once (negative U), and there the charge +2 lies 0.96 eV higher. (+1/0) lies 0.99 eV above the valence-band top and 2.45 eV below the conduction-band bottom. (0/−1) lies 1.86 eV above the valence-band top and 1.58 eV below the conduction-band bottom.", "Counting from the valence-band top, the study from r²SCAN+rVV10's energies, in HSE06's gap of 2.8 eV, has (+3/+1) at 0.24 eV; (+1/0) at 0.55 eV; (0/−1) at 1.37 eV. That puts (+3/+1) 2.56 eV, (+1/0) 2.26 eV and (0/−1) 1.43 eV below HSE06's conduction-band bottom.", "At a charge of −1, it has 6 Ba at 3.25 Å, where Se had 6 Ba at 3.30 Å. At a charge of 0, with one unpaired electron and 77% of the atoms' spin on one As, it has 6 Ba at 3.32 to 3.36 Å, where Se had 6 Ba at 3.30 Å. At a charge of +1, with two unpaired electrons and 80% of the atoms' spin on one As, it has 6 Ba at 3.44 Å, where Se had 6 Ba at 3.30 Å. At a charge of +3, it has 2 Se at 2.44 Å and 3 Ba at 3.04 to 3.26 Å, where Se had 6 Ba at 3.30 Å (of which 3 Ba are now 5.06 to 5.52 Å away), and lies 2.5 Å off the site, and one Ba atom has moved 0.9 Å away from the defect's site.", "Each charge's spin was chosen at a k-point that splits degenerate levels, and in PBEsol unless another came close there, so a higher one may be the true one. At a charge of +3 it has moved so far that it is really an interstitial beside a vacancy. Only the nearest neighbours are listed, so longer bonds may be left out."]}, "run_times": {"this_property": ["Our DFT code, r²SCAN DFPT permittivity and Born charges with their ground state (2 atoms, 6×6×6 k-mesh, further k-points of its own for the field's response): 9 s on 4 vCPUs (AMD EPYC).", "Our DFT code, RPA@r²SCAN dielectric matrix at one q-point with its ground state (2 atoms, 2×2×2 k-mesh, 648 empty bands, 150 eV screening cutoff): 5 s on 4 vCPUs (AMD EPYC).", "Our DFT code, DD-RSH-CAM single point (2 atoms, 5×5×5 k-mesh): 7 s on 16 vCPUs (AMD EPYC).", "Our DFT code, DD-RSH-CAM's screened stand-in single point with band energies (2 atoms, 5×5×5 k-mesh, bands at 2 k-points): 15 s on 16 vCPUs (AMD EPYC).", "Our DFT code, r²SCAN single point, 2 runs (2 atoms): 5 s (5×5×5 k-mesh) and 5 s (8×8×8 k-mesh) on 4 vCPUs (AMD EPYC).", "Our DFT code, r²SCAN single point with band energies, 4 runs (2 atoms): from 4 s (5×5×5 k-mesh, bands at 11 k-points) to 6 s (5×5×5 k-mesh, bands at 47 k-points) on 4 vCPUs (AMD EPYC), summing to 20 s.", "Our DFT code, HSE06 single point with band energies (2 atoms, 5×5×5 k-mesh, bands at 2 k-points): 10 s on 16 vCPUs (AMD EPYC).", "Our DFT code, r²SCAN DFPT Γ-point phonons, permittivity and Born charges with their ground state (2 atoms, 6×6×6 k-mesh, further k-points of its own for the field's response): 13 s on 4 vCPUs (AMD EPYC).", "pydefect, finite-size charge corrections, 26 runs: 2 to 3 s each on 4 vCPUs, summing to 60 s.", "Its runs, timed or not, include those on the perfect crystal, and the semilocal search for the defect's structures."]}}